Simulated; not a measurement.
{"formula": "MgNiO2", "space_group": "R-3m", "property": "electric field gradients and quadrupole couplings", "method": {"name": "r²SCAN+U (U = 2.4 eV on Ni)", "program": "our DFT code", "known_error": "In our tests on 74 crystals, none a known magnet or with a U, 83 quadrupole couplings lay typically 10% from the measured ones, but small ones can be far off, and in four salts with nearly degenerate d orbitals Fe's Mössbauer splittings were mostly 1.6 to 3 times too large."}, "notes": ["The gradients are for atoms at rest. Vzz is the tensor's principal value of largest size. A coupling is the size of eQVzz/h, for the isotope's tabulated quadrupole moment Q (Stone, IAEA, INDC(NDS)-0833, 2021).", "The gradient at Ni is less sure than the known error says. In our repeats of gradients over 0.3 × 10²¹ V/m² that passed our other checks, our DFT code's and VASP's sizes differed by over a quarter at 17 of 48 sites of Ni and 12 of 44 of Ir, against 4% of all others.", "The gradients are those of the magnetic state, whose order, uneven filling of the orbitals or slight distortion can give a site a gradient or an asymmetry that the structure's symmetry forbids. Where it makes a site's atoms differ, the largest is given. An NQR line leaves out the hyperfine field of that order, which would split it.", "The remaining notes are on the crystal's structure and ground state.", "In our tests on oxides of divalent Mn or Ni, the gap in r²SCAN with a U was mostly too narrow, by up to 1.8 eV.", "r²SCAN+U can choose the wrong magnetic order, or give one to a crystal that really has none."], "structure": {"cell": {"a": 2.976, "c": 14.412}, "sites": [["Mg", "3a", 0, 0, 0], ["Ni", "3b", 0, 0, 0.5], ["O", "6c", 0, 0, 0.251]], "relaxed_in": "r²SCAN+U (U = 2.4 eV on Ni)", "starting_structure": "a calculated one from the Open Quantum Materials Database"}, "values": {"sites": {"Mg": {"Vzz_1e21_V_per_m2": 0.172, "asymmetry": 0.0, "Vzz_axis": "along c", "isotope": "25Mg", "quadrupole_coupling_size_MHz": 0.826, "highest_NQR_line_MHz": 0.248}, "Ni": {"Vzz_1e21_V_per_m2": 0.103, "asymmetry": 0.0, "isotope": "61Ni", "quadrupole_coupling_size_MHz": 0.402, "highest_NQR_line_MHz": 0.201}, "O": {"Vzz_1e21_V_per_m2": -0.191, "asymmetry": 0.0, "isotope": "17O", "quadrupole_coupling_size_MHz": 0.118, "highest_NQR_line_MHz": 0.035}}}, "ground_state": {"method": "r²SCAN+U", "program": "our DFT code", "energy_above_hull_meV_per_atom": 10, "magnetic_order": "antiferromagnetic"}, "run_times": {"this_property": ["Our DFT code, r²SCAN+U single point with electric field gradients (8 atoms, 675 k-points, spin-polarised): 12 s on 4 vCPUs (AMD EPYC)."]}}